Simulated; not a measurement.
{"formula": "Mg3AgGa4", "space_group": "Immm", "property": "electric field gradients and quadrupole couplings", "method": {"name": "r²SCAN", "program": "dft", "known_error": "In our tests on 74 crystals, 83 quadrupole couplings of various elements lay typically 10% from the measured ones, and within 25% four times in five, though small ones can be far off."}, "notes": ["The gradients are for atoms at rest. Vzz is the tensor's principal value of largest size. A coupling is the size of eQVzz/h, for the isotope's tabulated quadrupole moment Q (Stone, IAEA, INDC(NDS)-0833, 2021). A site's number counts its element's sites in the structure's order."], "caution": "Some of these results are doubtful; see the notes after them.", "values": {"sites": {"Mg1": {"Vzz_1e21_V_per_m2": -0.11, "asymmetry": 0.45, "isotope": "25Mg", "quadrupole_coupling_size_MHz": 0.546, "highest_NQR_line_MHz": 0.158}, "Mg2": {"Vzz_1e21_V_per_m2": 0.49, "asymmetry": 0.22, "isotope": "25Mg", "quadrupole_coupling_size_MHz": 2.36, "highest_NQR_line_MHz": 0.7}, "Ag": {"Vzz_1e21_V_per_m2": 9.01, "asymmetry": 0.54}, "Ga": {"Vzz_1e21_V_per_m2": 6.0, "asymmetry": 0.82, "Vzz_axis": "along a", "isotope": "69Ga", "quadrupole_coupling_size_MHz": 24.8, "highest_NQR_line_MHz": 13.7}}}, "structure": {"cell": {"a": 3.11, "b": 5.463, "c": 17.722}, "sites": [["Mg", "2a", 0, 0, 0], ["Mg", "4j", 0.5, 0, 0.2653], ["Ag", "2c", 0.5, 0.5, 0], ["Ga", "8l", 0, 0.2589, 0.3753]], "relaxed_in": "r²SCAN", "starting_structure": "a calculated one from the Alexandria database"}, "ground_state": {"method": "r²SCAN", "program": "dft", "energy_above_hull_meV_per_atom": 97, "magnetic_order": "none"}, "notes_on_the_results": {"notes": ["By Löwdin's projections, Ga's p orbital along the axis of Vzz holds 0.75 electrons, and the two across it 0.98 each on average. These counts move charge from anions to cations, so they compare only between sites with like neighbours, and to about 0.03 electron. In our tests such counts followed large changes of a gradient, but not always those of about 10%.", "At Mg1, Mg2 and Ag, a coarser mesh of k-points may change the gradient by up to a quarter, or by 0.04 × 10²¹ V/m² where it is small.", "Where the asymmetry is near 1, Vzz's sign and axis say little."]}, "run_times": {"this_property": ["r²SCAN single point with electric field gradients, 2 runs (8 atoms): 12 s (1,280 k-points) and 19 s (3,200 k-points) on 16 vCPUs (AMD EPYC).", "r²SCAN single point (8 atoms, 784 k-points): 27 s on 4 vCPUs (AMD EPYC).", "Together these used 10 vCPU-minutes."]}}